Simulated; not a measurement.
{"formula": "La2RuOsP2O2", "space_group": "P-4m2", "property": "Mössbauer parameters", "of": {"nucleus": "189Os"}, "method": {"name": "r²SCAN", "program": "dft", "known_error": "These runs use's own PAW data, which differ from the ground state's."}, "notes": ["The parameters are for atoms at rest. Velocities are for the γ ray of 36.2 keV. The coupling is eQVzz, for the ground level's tabulated quadrupole moment Q of +860 mb (Stone, IAEA, INDC(NDS)-0833, 2021).", "The isomer shift is against a source of ¹⁸⁹Ir, from the density at the nucleus by a straight line that is fitted to the measured shifts of 5 sites. So few sites, none of them in an alloy, make the known error itself unsure, and three of them are complex ions, which we calculated in salts of our own choice. We haven't compared this nucleus's calculated couplings with measured ones.", "Spin–orbit coupling is left out, which can move the gradients at and beside Os. In our tests it moved some heavy elements' by next to nothing, and Bi's in Bi₂Se₃ by over half."], "structure": {"cell": {"a": 4.05, "c": 8.517}, "sites": [["La", "2g", 0, 0.5, 0.3555], ["Ru", "1a", 0, 0, 0], ["Os", "1b", 0.5, 0.5, 0], ["P", "2g", 0, 0.5, 0.864], ["O", "1c", 0.5, 0.5, 0.5], ["O", "1d", 0, 0, 0.5]], "relaxed_in": "r²SCAN", "starting_structure": "a calculated one from the Open Quantum Materials Database"}, "values": {"sites": {"Os": {"isomer_shift_mm_per_s": 0.31, "quadrupole_coupling_mm_per_s": 16.06, "Vzz_1e21_V_per_m2": 22.6, "asymmetry": 0, "Vzz_axis": "along c"}}}, "ground_state": {"method": "r²SCAN", "program": "dft", "energy_above_hull_meV_per_atom": 0, "magnetic_order": "none"}, "notes_on_the_results": {"notes": ["By Löwdin's projections in the DFT code, Os's d orbitals hold 7.23 electrons, and dxy + dx²−y² − (dxz + dyz)/2 − dz² is −0.29, with z along the axis of Vzz. These counts move charge from anions to cations, so they compare only between sites with like neighbours, and to about 0.03 electron. A positive imbalance makes Vzz more positive, but uneven p orbitals, which aren't counted, often outweigh it."]}, "run_times": {"this_property": ["r²SCAN single point with electric field gradients (8 atoms, 2,744 k-points): 1.7 min on 4 vCPUs (Intel Xeon).", "r²SCAN single point with electric field gradients on a coarser k-mesh as a check (8 atoms, 1,280 k-points): 61 s on 4 vCPUs (Intel Xeon).", "r²SCAN single point (8 atoms, 576 k-points): 40 s on 4 vCPUs (Intel Xeon).", "Together these used 14 vCPU-minutes."]}}